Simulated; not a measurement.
{"formula": "InAlN2", "space_group": "I-42d", "property": "point defect", "of": {"defect": "O on N's site"}, "method": {"name": "HSE06 supercell at one k-point, with the atoms held where r²SCAN left them after a search in PBEsol, and corrected for its size", "program": "VASP 6.6.1, with our DFT code for the band gap and the permittivities, and pydefect 0.10.1 for the correction", "known_error": "Twenty donors' levels were 0.13 eV from measured ones on average, but the eight deeper than 0.1 eV were 0.3 off and the worst 1.2."}, "notes": ["Charges from +1 to −1 were calculated, in a supercell of 80 atoms whose images lie 10.3 Å apart. There, at one mean-value k-point, away from Γ, VASP relaxed nine defect structures with PBEsol, and then, with r²SCAN, the best at each charge that the defect held. A relaxation stops, often at its first step in the second functional, once it is predicted to gain under 4 meV more in the first or 8 meV in the second, and that gain is counted. One that runs out of steps may have up to 50 meV left. The size correction (after Kumagai and Oba) uses a static permittivity of 10.1 to 10.4 by axis.", "Only the nearest neighbours are listed, so longer bonds may be left out.", "The remaining notes are on the crystal's structure and ground state.", "The gap in r²SCAN is typically 20 to 30% too narrow, by our tests."], "caution": "Some of these results are doubtful; see the notes after them.", "values": {"host_band_gap_eV": 2.54, "stable_charges": [1, 0], "transition_levels": [{"charges": "+1/0", "above_valence_band_eV": 2.51, "below_conduction_band_eV": 0.03, "kind": "shallow donor"}]}, "structure": {"cell": {"a": 4.707, "c": 9.184}, "sites": [["In", "4a", 0, 0, 0], ["Al", "4b", 0, 0, 0.5], ["N", "8d", 0.2985, 0.25, 0.125]], "relaxed_in": "r²SCAN", "starting_structure": "a calculated one from the Alexandria database"}, "ground_state": {"method": "r²SCAN", "program": "our DFT code", "energy_above_hull_meV_per_atom": 35, "magnetic_order": "none"}, "notes_on_the_results": {"notes": ["VASP then ran HSE06 on two of the defect's structures and on the perfect cell, with the atoms held. Those are the states that were stable in r²SCAN or might become so, and the hybrid hasn't tested any other charge. The valence-band top is the perfect cell's highest level, moved by r²SCAN's step from its k-point to the true top, and the gap of 2.5 eV is HSE06's by our DFT code.", "As the Fermi level rises through the gap, the defect's charge goes from +1 to 0. (+1/0) is shallow: no deeper state of its electron was found, and a hydrogen-like model with a calculated band mass of 0.21 free-electron masses binds it by roughly 0.028 eV. No negative state was found to be stable in the gap.", "Counting from the valence-band top, the study from r²SCAN's energies, in the same gap, has (+1/0) shallow, about 0.028 eV from the conduction-band bottom by a hydrogen-like model.", "At a charge of +1, it has 2 Al at 1.91 Å and 2 In at 2.26 Å, where N had 2 Al at 1.90 Å and 2 In at 2.16 Å.", "In HSE06 some of the charge is in a band at a charge of 0, so that state is left out.", "At a charge of −1 the extra electrons spread widely from each of the search's usual starting structures that settled in PBEsol, whose conduction band lies too low. So four distorted starting structures were relaxed again at a k-point where that band lies 0.96 eV higher. The lowest structure that kept those electrons localised was relaxed in r²SCAN at the usual k-point, but gave no such state there. A DX centre isn't ruled out.", "These further numbers aren't settled. A state at a charge of 0 isn't counted, since some of the charge is in a band. If it is counted, then by HSE06's own states, at +1 and 0, (+1/0) lies 0.37 eV inside the conduction band. The energy of so spread an electron depends on the cell. At its one k-point, the perfect crystal's lowest empty level lies 0.80 eV above the conduction-band bottom, and the electron gains up to 0.13 eV by exchange with itself.", "A shallow level's depth isn't the hybrid's own, since the model takes its mass and permittivity from the study in r²SCAN. HSE06 often makes so wide a gap too narrow, by a few tenths of an eV or, in the widest, by over 2 eV, so levels may lie further from one edge or both than is given, and one just inside the true gap may be missed.", "The remaining notes are on the crystal's structure and ground state.", "Another structure of this formula, one from the Materials Project in space group Pna2_1, lies 22 meV per atom below the crystal."]}, "run_times": {"this_property": ["Our DFT code, r²SCAN single point (8 atoms, 5×5×5 k-mesh): 5 s on 4 vCPUs (AMD EPYC).", "Our DFT code, HSE06 single point (8 atoms, 5×5×5 k-mesh): 16 s on 16 vCPUs (AMD EPYC).", "Our DFT code, r²SCAN single point with band energies (8 atoms, 6×6×6 k-mesh, bands at 4 k-points): 7 s on 4 vCPUs (AMD EPYC).", "Our DFT code, r²SCAN DFPT Γ-point phonons, permittivity and Born charges with their ground state (8 atoms, 128 k-points, further k-points of its own for the field's response): 21 s on 16 vCPUs (AMD EPYC).", "pydefect, finite-size charge corrections, 10 runs: 2 s each on 4 vCPUs (AMD EPYC), summing to 20 s.", "Its runs, timed or not, include those on the perfect crystal, and the semilocal search for the defect's structures."]}}